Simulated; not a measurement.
{"formula": "Sc9Al3N2", "space_group": "P-3m1", "property": "shifts of the vibrations at Γ with pressure", "method": {"name": "harmonic modes at Γ, from force constants by displacements in r²SCAN, in cells with 2% less and more volume, with the shape and atoms relaxed, in the same magnetic order", "program": "The DFT code, with our own scripts for the modes and their slopes", "known_error": "In our only test on a metal, Sb, the slope was nearly twice the measured one, while in 14 insulators without moments, half of 62 measured slopes, all under 10 cm⁻¹ per GPa, were met within 0.4."}, "notes": ["A Grüneisen parameter is −d ln ν/d ln V, and a slope is that times the frequency over the bulk modulus, both at zero pressure and 0 K.", "In our tests, two codes' Grüneisen parameters differed by up to 0.15 for lines above 170 cm⁻¹, and mostly by up to 0.4 for those from 90 to 150, and none under 90 was compared. For a line near 90 cm⁻¹ that pressure softens fast, they were −5.9 and −4.4.", "In our tests on 20 non-magnetic metals in r²SCAN, 1.5 times the k-points along each axis changed the highest line's Grüneisen parameter by 3% or less in 18, and by 10 and 14% in the other two.", "The k-points can move a metal's low modes far: in our tests a denser mesh raised one by half in one metal, and made a large imaginary one real in another."], "caution": "Some of these results are doubtful; see the notes after them.", "values": {"highest_mode_slope_cm-1_per_GPa": 8.5, "highest_mode_gruneisen_parameter": 1.6, "least_gruneisen_parameter_of_modes_from_50_cm-1": 0.51, "modes": [{"frequency_cm-1": 117, "symmetry": "Eg", "allowed_in": "Raman", "gruneisen_parameter": 1.3, "slope_cm-1_per_GPa": 1.6, "kinetic_energy_and_motion": "Sc 98%"}, {"frequency_cm-1": 120, "symmetry": "Eu", "allowed_in": "infrared", "gruneisen_parameter": 1.3, "slope_cm-1_per_GPa": 1.7, "kinetic_energy_and_motion": "Sc 99%"}, {"frequency_cm-1": 137, "symmetry": "A2g", "allowed_in": "neither Raman nor infrared", "gruneisen_parameter": 0.9, "slope_cm-1_per_GPa": 1.4, "kinetic_energy_and_motion": "Sc 100%"}, {"frequency_cm-1": 141, "symmetry": "A1u", "allowed_in": "neither Raman nor infrared", "gruneisen_parameter": 0.9, "slope_cm-1_per_GPa": 1.4, "kinetic_energy_and_motion": "Sc 100%"}, {"frequency_cm-1": 175, "symmetry": "Eg", "allowed_in": "Raman", "gruneisen_parameter": 1.22, "slope_cm-1_per_GPa": 2.3, "kinetic_energy_and_motion": "Sc 88%"}, {"frequency_cm-1": 192, "symmetry": "Eu", "allowed_in": "infrared", "gruneisen_parameter": 0.51, "slope_cm-1_per_GPa": 1.1, "kinetic_energy_and_motion": "Sc 84%, Al 16%"}, {"frequency_cm-1": 206, "symmetry": "A2u", "allowed_in": "infrared", "gruneisen_parameter": 1.05, "slope_cm-1_per_GPa": 2.3, "kinetic_energy_and_motion": "Sc 77%, Al 21%"}, {"frequency_cm-1": 206, "symmetry": "A1g", "allowed_in": "Raman", "gruneisen_parameter": 1.37, "slope_cm-1_per_GPa": 3.0, "kinetic_energy_and_motion": "Sc 94%"}, {"frequency_cm-1": 210, "symmetry": "A1u", "allowed_in": "neither Raman nor infrared", "gruneisen_parameter": 0.76, "slope_cm-1_per_GPa": 1.7, "kinetic_energy_and_motion": "Sc 100%"}, {"frequency_cm-1": 211, "symmetry": "Eg", "allowed_in": "Raman", "gruneisen_parameter": 0.86, "slope_cm-1_per_GPa": 2.0, "kinetic_energy_and_motion": "Sc 83%, Al 15%"}, {"frequency_cm-1": 212, "symmetry": "Eu", "allowed_in": "infrared", "gruneisen_parameter": 0.72, "slope_cm-1_per_GPa": 1.7, "kinetic_energy_and_motion": "Sc 86%"}, {"frequency_cm-1": 230, "symmetry": "A2u", "allowed_in": "infrared", "gruneisen_parameter": 1.99, "slope_cm-1_per_GPa": 4.9, "kinetic_energy_and_motion": "Al 80%, Sc 20%"}, {"frequency_cm-1": 232, "symmetry": "Eu", "allowed_in": "infrared", "gruneisen_parameter": 1.96, "slope_cm-1_per_GPa": 4.9, "kinetic_energy_and_motion": "Al 79%, Sc 21%"}, {"frequency_cm-1": 233, "symmetry": "Eg", "allowed_in": "Raman", "gruneisen_parameter": 2.03, "slope_cm-1_per_GPa": 5.1, "kinetic_energy_and_motion": "Al 73%, Sc 26%"}, {"frequency_cm-1": 237, "symmetry": "A1g", "allowed_in": "Raman", "gruneisen_parameter": 1.77, "slope_cm-1_per_GPa": 4.5, "kinetic_energy_and_motion": "Al 94%"}, {"frequency_cm-1": 241, "symmetry": "Eu", "allowed_in": "infrared", "gruneisen_parameter": 1.91, "slope_cm-1_per_GPa": 5.0, "kinetic_energy_and_motion": "Sc 85%"}, {"frequency_cm-1": 246, "symmetry": "A2u", "allowed_in": "infrared", "gruneisen_parameter": 1.64, "slope_cm-1_per_GPa": 4.4, "kinetic_energy_and_motion": "Al 80%, Sc 20%"}, {"frequency_cm-1": 255, "symmetry": "Eu", "allowed_in": "infrared", "gruneisen_parameter": 1.73, "slope_cm-1_per_GPa": 4.8, "kinetic_energy_and_motion": "Al 57%, Sc 42%"}, {"frequency_cm-1": 274, "symmetry": "A2u", "allowed_in": "infrared", "gruneisen_parameter": 0.93, "slope_cm-1_per_GPa": 2.8, "kinetic_energy_and_motion": "Sc 93%"}, {"frequency_cm-1": 275, "symmetry": "Eu", "allowed_in": "infrared", "gruneisen_parameter": 0.9, "slope_cm-1_per_GPa": 2.7, "kinetic_energy_and_motion": "Sc 90%"}, {"frequency_cm-1": 289, "symmetry": "A1g", "allowed_in": "Raman", "gruneisen_parameter": 1.47, "slope_cm-1_per_GPa": 4.6, "kinetic_energy_and_motion": "Sc 96%"}, {"frequency_cm-1": 353, "symmetry": "A2u", "allowed_in": "infrared", "gruneisen_parameter": 1.25, "slope_cm-1_per_GPa": 4.8, "kinetic_energy_and_motion": "Sc 99%"}, {"frequency_cm-1": 466, "symmetry": "Eg", "allowed_in": "Raman", "gruneisen_parameter": 1.6, "slope_cm-1_per_GPa": 8.1, "kinetic_energy_and_motion": "N 95%; stretches Sc–N"}, {"frequency_cm-1": 469, "symmetry": "A1g", "allowed_in": "Raman", "gruneisen_parameter": 1.58, "slope_cm-1_per_GPa": 8.0, "kinetic_energy_and_motion": "N 95%; stretches Sc–N"}, {"frequency_cm-1": 486, "symmetry": "A2u", "allowed_in": "infrared", "gruneisen_parameter": 1.65, "slope_cm-1_per_GPa": 8.7, "kinetic_energy_and_motion": "N 87%; stretches Sc–N"}, {"frequency_cm-1": 490, "symmetry": "Eu", "allowed_in": "infrared", "gruneisen_parameter": 1.6, "slope_cm-1_per_GPa": 8.5, "kinetic_energy_and_motion": "N 85%; stretches Sc–N"}], "bulk_modulus_GPa": 92, "percent_change_of_axes_for_1_percent_of_volume": {"a": 0.33, "c": 0.33}}, "structure": {"cell": {"a": 6.252, "c": 7.669}, "sites": [["Sc", "3e", 0.5, 0, 0], ["Sc", "6i", 0.1693, 0.8307, 0.3297], ["Al", "1a", 0, 0, 0], ["Al", "2d", "1/3", "2/3", 0.6642], ["N", "2d", "1/3", "2/3", 0.1638]], "relaxed_in": "r²SCAN", "starting_structure": "a calculated one from the Alexandria database"}, "ground_state": {"method": "r²SCAN", "program": "dft", "energy_above_hull_meV_per_atom": 35, "magnetic_order": "ferromagnetic", "kind_of_order_is_decided_in_this_method": false}, "notes_on_the_results": {"notes": ["If it's really a metal, free electrons largely hide the infrared lines.", "A separate calculation of its harmonic spectrum, by frozen waves, found no imaginary mode at its own wavevectors.", "The remaining notes are on the crystal's structure and ground state.", "The magnetic order is undecided, since the lowest states are too close to rank with confidence. DFT often gives a metal weak moments that the real one lacks, so this one's may not be real."]}, "run_times": {"this_property": ["r²SCAN relaxation in a fixed cell, 5 runs (14 atoms, 448 k-points, spin-polarised): from 23 s (2 steps) to 47 s (4 steps) on 16 vCPUs (AMD EPYC), summing to 3.1 min.", "r²SCAN finite-difference Γ-point phonons with their ground state, 3 runs (14 atoms, 448 k-points, spin-polarised): 8.2 to 11 min each on 16 vCPUs (AMD EPYC), summing to 29 min.", "Together these used 8.6 vCPU-hours."]}}